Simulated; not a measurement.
{"formula": "Pb3O4", "space_group": "P4_2/mbc", "property": "vacancy", "of": {"defect": "O vacancy", "site": ["O", "8h", 0.0945, 0.6342, 0], "charge": 0}, "method": {"name": "r²SCAN supercell, relaxed in a fixed cell", "program": "dft", "known_error": "In 25 pure metals the vacancy's energy was 0.3 eV from the measured one on average and up to 1.1 eV off, and O's in twelve oxides 0.8 eV and up to 1.9; no alloy or metallic compound was checked, and of magnetic compounds only two oxides, whose O vacancies were 0.3 and 0.9 eV too high."}, "notes": ["It is in a supercell of 84 atoms that repeats every 11.1 Å.", "In the compound the chemical potential of O is at most its element's, and wherever it is lower, the vacancy costs less by as much.", "Only the neutral defect was calculated, though in a crystal with a gap a charged one may cost less.", "An element's sites are numbered in the order in which the structure lists them.", "The values leave out spin–orbit coupling.", "The remaining notes are on the crystal's structure and ground state.", "The gap in r²SCAN is typically 20 to 30% too narrow, by our tests."], "values": {"formation_energy_with_its_atom_put_in_its_element_eV": 2.39, "the_same_with_no_atom_moved_eV": 3.23, "element_as": "O₂ molecules", "change_of_net_moment_muB": 0.0}, "structure": {"cell": {"a": 8.902, "c": 6.631}, "sites": [["Pb", "4d", 0, 0.5, 0.25], ["Pb", "8h", 0.1453, 0.1641, 0], ["O", "8g", 0.3289, 0.8289, 0.25], ["O", "8h", 0.0945, 0.6342, 0]], "relaxed_in": "r²SCAN", "starting_structure": "a measured one from the Crystallography Open Database"}, "ground_state": {"method": "r²SCAN", "program": "dft", "energy_above_hull_meV_per_atom": 0, "magnetic_order": "none"}, "notes_on_the_results": {"notes": ["Of the sites that DFT relaxed, the cheapest is O2.", "Relaxing moves the nearest atoms: 3 Pb by between 0.34 Å inwards and 0.36 Å outwards. The only distance that shortens by 0.4 Å or more, to under 3.6 Å, is O–Pb, from 2.79 to 2.32 Å.", "The crystal's gap in r²SCAN is 1.52 eV, and the vacancy leaves 2.0 electrons in it, about 0.3 eV above the valence band.", "A learned potential (PET-OMat) gave DFT its first guesses. It also pushed the atoms around this vacancy to look for other minima, and the lowest that it reached in that way led DFT to the same energy as another starting structure. From the undistorted crystal, DFT reached the same energy. Also relaxed: O1, 0.02 eV higher (its largest move is O's 0.79 Å and its shortest new contact is O–Pb at 2.60 Å)."]}, "run_times": {"this_property": ["The learned potential PET-OMat, relaxations of a supercell with a vacancy (83 atoms, 2 defect positions): 1.7 min on 16 vCPUs (AMD EPYC).", "r²SCAN relaxation in a fixed cell, 6 runs (4 k-points): from 44 s (84 atoms, 5 steps) to 69 s (83 atoms, 14 steps) on 16 vCPUs (AMD EPYC), summing to 5.5 min.", "r²SCAN single point, 14 runs (83 atoms): from 18 s (4 k-points) to 97 s (15 k-points) on 16 vCPUs (AMD EPYC), summing to 10 min.", "r²SCAN single point, 2 runs (28 atoms): 14 s (12 k-points) and 30 s (45 k-points) on 4 vCPUs (AMD EPYC).", "Together these used 4.7 vCPU-hours.", "Its runs, timed or not, include those on the perfect crystal, but not any shared ones behind its element's energy."]}}